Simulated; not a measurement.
{"compound": "V(C10H21O)3O", "formula": "C30H63O4V", "g_per_mol": 538.8, "ligands_with_charges_guessed_from_their_bond_lengths": {"C10H21O": "CC(C)(C)C(C)([O-])C(C)(C)C, bound by 1 O", "O": "[O-2], bound by 1 O"}, "crystal": "The start is a measured structure (at 100 K, Stanislav Groysman et al., 2010, doi:10.1021/ic101968s; COD 4317251). Some of its sites were disordered, and only one of each was kept. As it's used here, it's in C2/c and is made of molecules, with 4 C30H63O4V in a primitive cell.", "method": "Plane-wave PAW DFT in VASP 6.6.1, at 520 eV, without spin–orbit coupling. rev-vdW-DF2 relaxed the crystal, with its cell and in its starting symmetry unless a mode at Γ proved clearly unstable, and the free molecule. r²SCAN-D4, r²SCAN+rVV10 and, in all but the dearest crystals, PBE0-D4 are single points on those structures. The compound is taken to stay this crystal and to evaporate whole: melting, other crystal forms, the loss of a ligand and decomposition weren't calculated, so a value doesn't show that it can be sublimed. Each molecule is in a cube that keeps it over 9 Å from its images, with a dipole correction. The crystal's k-mesh is 2×1×1 for its energies, in a primitive cell of 8.1×17.3×23.3 Å, and repeats over at least 10.5 Å for its relaxation. PBE0's exact exchange is cut off at 7 Å in both phases. No larger or smaller molecule was tried in the vapour. Its vibrations weren't calculated, so it has no vapour pressure, and the crystal's stability is untested.", "known_errors": ["In a check against measurements, rev-vdW-DF2 met our marks for enthalpies and temperatures, but missed our mark for changes between like compounds. They're mostly halides, carbonyls, cyclopentadienyls and β-diketonates, with no amide or alkoxide. Some vibrations, single points and gases' shapes were redone after its first scores.", "On 69 measured crystals the enthalpy's mean error was 13% in rev-vdW-DF2, 13% in r²SCAN-D4, 19% in r²SCAN+rVV10 and 11% in PBE0-D4, with biases of +8%, +3%, +17% and +3%. Part of that is the measurements', as two of one compound differ by 13% on average, in the 39 that have several. In rev-vdW-DF2 the change between 92 like pairs was off by 14 kJ/mol (81% of its mean size), with the right sign in 40 of the 53 changes of 10 kJ/mol or more.", "On 29, the kelvins at which a measured pressure is reached were off by 8%, 12%, 8% and 12%, in that order of methods, and the pressures by a mean 1.0, 1.6, 1.0 and 1.7 powers of ten. For the 16 metal-organics, hypothetical packings included, log10 of the calculated pressure over the measured one averaged +1.2, +1.9, +0.1 and +2.4, and 9 M(acac)3's entropies of sublimation were 12 to 20% too high, which r²SCAN+rVV10's high enthalpies offset.", "Hypothetical packings were off by 24% in 25 enthalpies and 15% in 6 temperatures, in rev-vdW-DF2. The worst temperature, ZrBr4's, was off by -44%.", "A second DFT program, our DFT code, repeated 44 early crystals' static energies on the same structures. It differed by a mean 1.5% in r²SCAN+rVV10, but was always lower in rev-vdW-DF2: by 4 to 7% for compounds with carbon, and by up to 18% for halides.", "In small crystals, 680 eV (six tested) or finer grids (five) moved the static energies by 0.6% at most. Another 3 Å on the least vacuum and the mesh's least repeat (eleven) moved them by up to 0.3%, or 2% in SbI3. A larger cell for the vibrations moved six crystals' entropies by up to 1.6%, and their lowest optical modes by up to 7%, but in 39 whose first cell had forces of over 0.04 eV/Å it moved the entropy by up to 6%, and in 17 of those a low mode by 10 to 58%. ", "For a random 30 early molecules of over 35 atoms, a longer search of the gas's shapes, from another seed, gained at most 0.6 kJ/mol (0.3% of the static energy). "], "spin": {"net_unpaired_electrons": "0", "about": "No other spin of the crystal's own molecule was calculated."}, "sublimation": [{"change": "V(C10H21O)3O, crystal → V(C10H21O)3O, gas", "static_energy_kJ_per_mol": {"rev-vdW-DF2": 161.4, "r²SCAN-D4": 135.9, "r²SCAN+rVV10": 165.2, "PBE0-D4": 124.0, "range": "41.2 kJ/mol, 28% of their mean size"}, "enthalpy_at_298_K_kJ_per_mol_guessed_as_2RT_less": {"rev-vdW-DF2": 156.5, "r²SCAN-D4": 131.0, "r²SCAN+rVV10": 160.2, "PBE0-D4": 119.0, "range": "41.2 kJ/mol, 29% of their mean size"}}], "parts_of_the_first_static_energy_kJ_per_mol": {"parting_the_rigid_molecules_in_rev-vdW-DF2": 167.8, "their_relaxing_in_the_gas_in_rev-vdW-DF2": -6.4, "the_D4_term_of_r²SCAN-D4": 104.5, "the_D4_term_of_PBE0-D4": 157.2}, "in_rev-vdW-DF2": {"mean_bonds_Å": {"measured": {"V–O": 1.717}, "relaxed_crystal": {"V–O": 1.73}, "gas": {"V–O": 1.732}}, "crystal": {"density_g_per_cm3": 1.144, "short_contacts_between_molecules_Å": {"O···H": 2.49, "C···H": 2.79, "H···H": 2.24}, "space_group": "C2/c", "hall_symbol": "-C 2yc", "cell_Å_and_degrees": [33.68, 8.125, 23.279, 90.0, 100.802, 90.0], "fractional_sites": "V 0.6238 0.3839 0.0936; O 0.6036 0.5646 0.0941; O 0.6048 0.2848 0.0265; O 0.6116 0.2660 0.1516; O 0.6770 0.4006 0.1032; C 0.6218 0.4284 0.9440; C 0.5407 0.2927 0.1545; C 0.7068 0.5377 0.1927; C 0.5233 0.2186 0.9755; C 0.5357 0.2976 0.8767; C 0.5418 0.5047 0.9560; C 0.6553 0.0814 0.9862; C 0.6230 0.1213 0.8822; C 0.5880 0.9642 0.9503; C 0.6195 0.9474 0.2170; C 0.5441 0.9552 0.2074; C 0.5760 0.9681 0.1198; C 0.6395 0.2889 0.2743; C 0.5696 0.2584 0.2932; C 0.5879 0.4998 0.2383; C 0.7225 0.5686 0.0304; C 0.6953 0.7585 0.0964; C 0.7682 0.6879 0.1176; C 0.7819 0.3544 0.1945; C 0.7595 0.2544 0.0921; C 0.7224 0.1695 0.1687; C 0.5970 0.2862 0.9634; C 0.5814 0.2224 0.1858; C 0.7145 0.4689 0.1342; C 0.5502 0.3228 0.9427; C 0.6146 0.1155 0.9450; C 0.5803 0.0265 0.1839; C 0.5945 0.3126 0.2475; C 0.7258 0.6167 0.0952; C 0.7447 0.3161 0.1468; H 0.6188 0.5394 0.9699; H 0.6115 0.4582 0.8975; H 0.6540 0.3967 0.9502; H 0.5448 0.4187 0.1395; H 0.5184 0.2967 0.1836; H 0.5276 0.2189 0.1161; H 0.6779 0.6040 0.1862; H 0.7308 0.6236 0.2119; H 0.7058 0.4395 0.2246; H 0.5235 0.0870 0.9652; H 0.5327 0.2333 0.0231; H 0.9919 0.7617 0.9631; H 0.5041 0.3405 0.8651; H 0.5359 0.1677 0.8636; H 0.5534 0.3690 0.8501; H 0.5089 0.5243 0.9481; H 0.5544 0.5910 0.9275; H 0.5540 0.5373 0.0018; H 0.6699 0.9751 0.9693; H 0.6763 0.1862 0.9898; H 0.6508 0.0502 0.0305; H 0.6461 0.2133 0.8770; H 0.5958 0.1465 0.8491; H 0.6347 0.0001 0.8720; H 0.5599 0.9623 0.9173; H 0.5803 0.9546 0.9941; H 0.6052 0.8525 0.9433; H 0.6198 0.8164 0.2048; H 0.6219 0.9526 0.2647; H 0.6464 0.0058 0.2052; H 0.5151 0.0054 0.1841; H 0.5459 0.9756 0.2544; H 0.5433 0.8211 0.2002; H 0.5750 0.8326 0.1187; H 0.6020 0.0068 0.1006; H 0.5483 0.0129 0.0913; H 0.6483 0.3780 0.3103; H 0.6585 0.3113 0.2416; H 0.6463 0.1656 0.2926; H 0.5762 0.3421 0.3311; H 0.5772 0.1335 0.3097; H 0.5368 0.2643 0.2764; H 0.5556 0.5331 0.2290; H 0.6018 0.5464 0.2024; H 0.6018 0.5653 0.2786; H 0.7186 0.6809 0.0034; H 0.6961 0.4897 0.0158; H 0.7495 0.5050 0.0213; H 0.6974 0.8122 0.1402; H 0.6639 0.7193 0.0807; H 0.7023 0.8574 0.0676; H 0.7717 0.8016 0.0930; H 0.7925 0.6034 0.1108; H 0.7732 0.7213 0.1643; H 0.8014 0.2441 0.2014; H 0.7735 0.3845 0.2368; H 0.8003 0.4557 0.1827; H 0.7342 0.2315 0.0556; H 0.7758 0.1368 0.1025; H 0.7807 0.3405 0.0774; H 0.6973 0.1261 0.1351; H 0.7104 0.1981 0.2084; H 0.7440 0.0669 0.1795"}, "gas": {"V(C10H21O)3O": {"search": "The learned potential OrbMol-v2 relaxed 64 shaken starts, with any groups turned, and no other isomer tried. DFT relaxed the shape that it has in the crystal's start, and the potential's lowest. The first ended lower, by 1.3 kJ/mol.", "ligand_atoms_at_bonding_distance": "V has 4 O", "dipole_D": 0.99, "structure_Å": "V 0.275 0.331 0.371; O 1.055 1.271 1.426; O -1.462 0.668 0.441; O 0.554 -1.372 0.767; O 0.865 0.652 -1.267; C -1.976 3.022 0.375; C 0.228 -1.869 3.103; C 3.271 0.682 -1.419; C -3.117 0.040 2.643; C -4.287 2.236 2.484; C -1.876 2.130 3.059; C -2.879 1.010 -1.830; C -4.615 2.394 -0.734; C -4.392 -0.041 -0.198; C 0.469 -4.371 0.065; C -0.373 -4.652 2.406; C -1.505 -3.115 0.829; C 3.045 -2.678 0.506; C 2.750 -3.839 2.693; C 2.967 -1.369 2.596; C 0.425 3.064 -2.671; C 2.293 3.316 -1.079; C 2.776 3.094 -3.503; C 3.078 -0.042 -4.253; C 0.622 0.436 -4.330; C 1.484 -1.388 -2.920; C -2.537 1.614 0.639; C 0.772 -2.396 1.764; C 1.955 1.011 -2.146; C -2.974 1.499 2.172; C -3.609 1.250 -0.489; C -0.118 -3.631 1.278; C 2.353 -2.596 1.880; C 1.860 2.590 -2.375; C 1.790 0.046 -3.409; H -0.998 3.136 0.861; H -2.648 3.799 0.767; H -1.843 3.205 -0.698; H 0.540 -0.828 3.255; H 0.600 -2.468 3.947; H -0.868 -1.900 3.129; H 3.223 1.023 -0.377; H 4.127 1.172 -1.904; H 3.464 -0.398 -1.413; H -4.009 -0.461 2.251; H -2.237 -0.546 2.354; H -3.188 0.026 3.742; H -4.441 2.228 3.576; H -5.163 1.752 2.030; H -4.266 3.290 2.167; H -2.119 1.934 4.115; H -1.814 3.222 2.939; H -0.883 1.706 2.856; H -3.633 0.830 -2.613; H -2.277 1.872 -2.149; H -2.219 0.132 -1.782; H -4.119 3.309 -1.091; H -5.209 2.649 0.151; H -5.318 2.078 -1.522; H -5.110 0.075 0.625; H -3.715 -0.876 0.035; H -4.969 -0.317 -1.095; H -0.283 -5.080 -0.317; H 1.365 -4.955 0.317; H 0.715 -3.674 -0.750; H -0.927 -4.208 3.246; H 0.545 -5.102 2.801; H -0.993 -5.469 2.003; H -2.132 -3.981 0.564; H -1.431 -2.464 -0.053; H -2.031 -2.561 1.619; H 4.134 -2.581 0.649; H 2.716 -1.857 -0.140; H 2.868 -3.623 -0.017; H 3.842 -3.825 2.843; H 2.506 -4.778 2.177; H 2.285 -3.857 3.691; H 2.683 -1.317 3.657; H 2.680 -0.422 2.117; H 4.064 -1.451 2.558; H 0.388 4.162 -2.588; H -0.276 2.646 -1.940; H 0.076 2.800 -3.675; H 3.366 3.197 -0.870; H 1.731 2.968 -0.201; H 2.103 4.394 -1.199; H 2.757 4.197 -3.501; H 2.442 2.767 -4.498; H 3.824 2.787 -3.367; H 2.895 -0.723 -5.100; H 3.919 -0.458 -3.679; H 3.392 0.921 -4.671; H -0.312 0.561 -3.763; H 0.463 -0.372 -5.063; H 0.819 1.355 -4.900; H 0.517 -1.443 -2.402; H 2.256 -1.783 -2.245; H 1.443 -2.056 -3.795"}}}, "run_times": ["r²SCAN single point on a molecule, to choose its spin, in VASP (98 atoms): 75 s on 32 vCPUs (Intel Xeon).", "rev-vdW-DF2 relaxation of a crystal and its cell in VASP (392 atoms): 5,278 s on 32 vCPUs (AMD EPYC).", "single points on a crystal, up to r²SCAN+rVV10, in VASP (392 atoms): 1,750 s on 32 vCPUs (AMD EPYC).", "single points on a crystal, up to PBE0, in VASP (392 atoms): 9,626 s on 32 vCPUs (AMD EPYC).", "rev-vdW-DF2 single point on a molecule in its crystal's shape, in VASP (98 atoms): 242 s on 32 vCPUs (Intel Xeon).", "a search of a molecule's shapes, with the learned potential OrbMol-v2 (98 atoms): 927 s on 8 vCPUs (AMD EPYC).", "rev-vdW-DF2 relaxation of a molecule in VASP, 2 runs (98 atoms): 654 to 1,777 s each on 32 vCPUs (AMD EPYC, Intel Xeon).", "single points on a molecule, up to r²SCAN+rVV10, in VASP (98 atoms): 662 s on 32 vCPUs (AMD EPYC).", "single points on a molecule, up to PBE0, in VASP (98 atoms): 533 s on 32 vCPUs (AMD EPYC)."]}